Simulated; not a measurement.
{"formula": "YMo2Ge2C", "space_group": "P4/mmm", "property": "electric field gradients and quadrupole couplings", "method": {"name": "r²SCAN", "program": "dft", "known_error": "In our tests on 74 crystals, 83 quadrupole couplings of various elements lay typically 10% from the measured ones, and within 25% four times in five, though small ones can be far off."}, "notes": ["The gradients are for atoms at rest. Vzz is the tensor's principal value of largest size. A coupling is the size of eQVzz/h, for the isotope's tabulated quadrupole moment Q (Stone, IAEA, INDC(NDS)-0833, 2021)."], "caution": "Some of these results are doubtful; see the notes after them.", "values": {"sites": {"Y": {"Vzz_1e21_V_per_m2": -6.43, "asymmetry": 0.0}, "Mo": {"Vzz_1e21_V_per_m2": 17.9, "asymmetry": 0.64, "isotope": "95Mo", "quadrupole_coupling_size_MHz": 9.53, "highest_NQR_line_MHz": 2.68}, "Ge": {"Vzz_1e21_V_per_m2": 2.09, "asymmetry": 0.0, "Vzz_axis": "along c (towards a neighbouring Ge)", "isotope": "73Ge", "quadrupole_coupling_size_MHz": 9.89, "highest_NQR_line_MHz": 1.65}, "C": {"Vzz_1e21_V_per_m2": 2.89, "asymmetry": 0.0}}}, "structure": {"cell": {"a": 4.22, "c": 5.473}, "sites": [["Y", "1a", 0, 0, 0], ["Mo", "2e", 0, 0.5, 0.5], ["Ge", "2h", 0.5, 0.5, 0.2186], ["C", "1b", 0, 0, 0.5]], "relaxed_in": "r²SCAN", "starting_structure": "a calculated one from the Alexandria database"}, "ground_state": {"method": "r²SCAN", "program": "dft", "energy_above_hull_meV_per_atom": 79, "magnetic_order": "none"}, "notes_on_the_results": {"notes": ["By Löwdin's projections, Ge's p orbital along the axis of Vzz holds 0.90 electrons, and the two across it 1.03 each on average. These counts move charge from anions to cations, so they compare only between sites with like neighbours, and to about 0.03 electron. In our tests an imbalance of under 0.2 electron followed the gradient poorly.", "At Y, Mo and C, a coarser mesh of k-points may change the gradient by up to a quarter, or by 0.04 × 10²¹ V/m² where it is small."]}, "run_times": {"this_property": ["r²SCAN single point with electric field gradients (6 atoms, 3,920 k-points): 9 s on 16 vCPUs (Intel Xeon).", "r²SCAN single point with electric field gradients (6 atoms, 1,936 k-points): 12 s on 4 vCPUs (AMD EPYC).", "r²SCAN single point (6 atoms, 864 k-points): 11 s on 4 vCPUs (AMD EPYC).", "Together these used 3.9 vCPU-minutes."]}}